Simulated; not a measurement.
{"step": "In• + NH₃ → In–NH₂ + H", "site": "a dangling bond on In, backed by two P and one O", "place": "0.9 Å into the InP from interface 2, the lower cation-terminated (001) face of InP under HfO₂", "stack": "HfO₂ on In-terminated InP(001)", "series": ["a molecule that passivates one dangling bond and frees an H atom (at H110, a dangling bond on In, backed by two P and one O) in a stack of HfO₂ on In-terminated InP(001), by the molecule"], "model": "The clean cell has 221 atoms and is 11.8 × 11.8 Å in the plane. It repeats 16 Å of InP and 12 Å of amorphous HfO₂, with no vacuum. The cell is a periodic stack of 16 Å of InP(001), at its own r²SCAN lattice in the plane, and 12 Å of amorphous HfO₂, of about 9.7 g/cm³. The channel's two faces have 36 In–O and 2 In–H bonds. Two of the crystal's own bonds beside them have opened. The film has just enough oxygen to close every shell. The learned potentials NEP89 and PET-MAD melted the film and cooled it over about 160 ps, with restraints that kept the faces' chosen bonds, the layers and a small dipole, and kept it from crystallising. It was chosen from several such quenches for a clean gap and a weak field in the channel, in r²SCAN. r²SCAN made and undid 24 defects in it, to let it settle, and relaxed its atoms and its period. A real interface has many local structures, and this is only one model.", "method": "Plane-wave PAW DFT in our DFT code, with waves that fade out about a cutoff of 510 eV and end at 561, the one k-point (¼, ¼, ¼) and 0.01 eV of Gaussian smearing. A model of springs sketched routes for this step, with its possible partners and the sides from which they meet. A learned potential followed those, and proposed 3 routes. The meta-GGA r²SCAN took a single point at each one's top, and relaxed the ends of each, with all atoms free in a fixed lattice. It ran a climbing-image nudged elastic band of five inner images on 2 of them, and the one with about the lowest top is given, with a preference for the named bonds and for low ends. The screened hybrid HSE06 then relaxed that route's ends and band again. The values in the double range-separated hybrid HISS and the long-range corrected hybrid LC-ωPBE are single points on HSE06's structures. The values in r²SCAN+rVV10 and the GGA RPBE are single points on r²SCAN's structures. The periodic images of each stage's fitted dipole are removed by this study's own model of layered dielectrics. Every functional's start, top and end were solved with a search for lower electronic states. This is one step at one site of one model, and another mechanism can be lower. The energies have no vibrations, tunnelling or temperature.", "known_errors": "Against 10 measured activation energies of H₂'s reaction with dangling bonds and of the H's loss, with zero-point terms, HSE06 was 0.35 eV off on average (16% of their size). That missed our marks, but beat predicting no change between like cases. The others' mean misses were: HISS 0.36 eV (17%), r²SCAN 0.39 eV (18%). At the Si and Ge of a channel, its barriers counted from H₂ in the gas were on average 0.33 eV too low (21%), and its energies to free an H atom 0.48 eV too high (18%). Some of the measured barriers count from H₂ dissolved in the oxide, which could move that first error by 0.1 eV (6%) either way. Those are all in Si, SiGe, SiC or SiO₂, and no other material's, passivant's or step's energy was checked. In 162 cases drawn at random, a wider search from another seed found a top over 0.1 eV lower in r²SCAN for 11, by up to 1.05 eV (65% of its barrier). In 124 cases, VASP's r²SCAN barrier on the same structures differed by 0.01 eV on average (0.9%). A site alone was relaxed once from the clean stack's structure, with no search for lower forms. ", "notes": ["In HSE06 and r²SCAN the H that is given off ends bonded to P14, and not as a free atom.", "The two paths differ in whether O167–Hf197 and In1–O171 change, so some of the functionals' spread may come from that.", "In HSE06, HISS, r²SCAN, r²SCAN+rVV10 and RPBE the start has an electron in the stack's own bands, or on atoms further from the site. Its energy then may depend on this thin cell, so no barrier or reaction energy uses it.", "In LC-ωPBE the start has spin or a change of bonds elsewhere in the stack. Its energy then depends on this thin cell, so no barrier or reaction energy uses it."], "conventions": "The reaction energy is the end's less the start's. Each is this route's own local minimum, with the reactants or the products side by side, and their lowest form can lie well under it. Atoms keep their numbers in the clean stack, but for added ones and the site's own H, which follow those, and z runs across the layers. Each near atom is given in one periodic image, so a bond may cross the cell's edge. An IAO charge is an atom's charge in our DFT code's intrinsic atomic orbitals.", "bonds_in_HSE06": {"broken": ["In6–P14", "In6–O171", "O120–Hf218", "O141–Hf219", "O167–Hf197", "N222–H225"], "formed": ["In1–O141", "In6–N222", "P14–H225"]}, "reverse_barrier_eV": {"HSE06": 0.88, "HISS": 0.98, "r²SCAN": 0.78, "RPBE": 0.71}, "paths": {"HSE06": {"distance_along_it_angstrom": [0.0, 1.3, 2.5, 3.81, 4.99, 6.4, 7.56], "uncorrected_energy_eV": [0.0, 0.13, 0.69, 2.37, 2.02, 1.73, 1.48], "lengths_angstrom": {"In1–O141": [3.19, 3.16, 3.02, 3.03, 2.95, 3.0, 2.33], "In6–P14": [2.45, 2.45, 2.48, 2.58, 2.89, 3.33, 3.62], "In6–O171": [2.15, 2.17, 2.36, 2.34, 2.44, 2.98, 2.96], "In6–N222": [3.86, 3.75, 3.05, 2.52, 2.23, 2.17, 2.2], "P14–H225": [5.2, 4.87, 4.35, 3.47, 2.54, 1.57, 1.43], "O120–Hf218": [2.7, 2.74, 2.91, 2.91, 2.94, 3.08, 3.15], "O141–Hf219": [2.31, 2.33, 2.47, 2.48, 2.51, 2.43, 2.96], "O167–Hf197": [2.46, 2.48, 2.56, 2.56, 2.57, 2.53, 2.85], "N222–H225": [1.02, 1.01, 1.03, 2.09, 3.12, 3.78, 4.29]}}, "r²SCAN": {"distance_along_it_angstrom": [0.0, 1.18, 2.47, 3.58, 4.74, 5.8, 7.05], "uncorrected_energy_eV": [0.0, 0.12, 0.89, 2.16, 1.85, 1.8, 1.38], "lengths_angstrom": {"In1–O141": [3.18, 3.12, 2.98, 3.0, 2.79, 2.44, 2.4], "In1–O171": [3.24, 3.14, 2.92, 2.96, 2.86, 2.51, 2.49], "In6–P14": [2.46, 2.45, 2.48, 2.58, 2.99, 3.35, 3.6], "In6–O171": [2.15, 2.18, 2.37, 2.36, 2.51, 3.01, 2.99], "In6–N222": [3.88, 3.73, 2.92, 2.65, 2.24, 2.19, 2.21], "P14–H225": [5.17, 4.86, 4.2, 3.44, 2.63, 2.11, 1.44], "O120–Hf218": [2.64, 2.71, 2.89, 2.88, 2.95, 3.1, 3.13], "O141–Hf219": [2.3, 2.34, 2.47, 2.48, 2.6, 2.85, 2.86], "N222–H225": [1.02, 1.01, 1.1, 2.2, 3.11, 3.41, 4.28]}}}, "hydrogen's_vibrations_in_r²SCAN": {"moving_atoms_with_all_others_held": ["H225"], "harmonic_modes_per_cm": {"start": [902, 1216, 3326], "top": [293, 514, 1187], "end": [527, 595, 2020]}, "note": "The top's unstable mode needs atoms that are held here, so it isn't among these, and the top's zero-point term keeps a mode too many.", "zero_point_energy_to_add_eV": {"barrier": {"H": -0.214, "D": -0.151}, "reverse_barrier": {"H": -0.071, "D": -0.05}, "reaction_energy": {"H": -0.143, "D": -0.101}}}, "rates": {"about": "Estimates as (kT/h) exp(−barrier/kT), with any zero-point term above, and with no entropy or tunnelling. They are for atoms that already lie as at that end, so the supply of a reactant isn't in them. A barrier under 0.15 eV has none, nor has a path with no top between its ends, or an end that is held or that lies over a dip. The isotope ratio is from the harmonic partition functions of the modes above. An error of 0.1 eV is a factor of 18 at 125 °C, and of 6 at 400 °C.", "reverse at 125 °C": {"log10_per_second": {"HSE06": 2.7, "HISS": 1.4, "r²SCAN": 3.9, "RPBE": 4.8}, "spread_in_decades": 3.8, "rate_over_that_with_D_for_every_moving_H": 1.6}, "reverse at 400 °C": {"log10_per_second": {"HSE06": 7.1, "HISS": 6.3, "r²SCAN": 7.8, "RPBE": 8.4}, "spread_in_decades": 2.3, "rate_over_that_with_D_for_every_moving_H": 1.2}}, "electrons_in_HSE06": {"gap of InP, eV": 1.32, "start": {"iao_charges": {"N222": -0.74, "H223": 0.31, "H224": 0.29, "H225": 0.28, "In6": 0.74}, "hirshfeld_spins": {"In8": 0.23, "O104": 0.09, "P13": 0.08, "P16": 0.07}}, "top": {"iao_charges": {"N222": -0.72, "H223": 0.27, "H224": 0.27, "H225": -0.05, "In6": 0.68}, "hirshfeld_spins": {"N222": 0.36, "H225": 0.28, "In6": 0.07}, "localised orbitals over the valence edge of InP": [{"eV": 1.04, "spin": "down", "filling": 0.0, "largest_shares": {"H225": 0.3, "N222": 0.26, "P14": 0.05}}]}, "end": {"iao_charges": {"N222": -0.82, "H223": 0.27, "H224": 0.27, "H225": 0.01, "In6": 0.56}, "hirshfeld_spins": {"In6": 0.4, "P15": 0.14, "P14": 0.09}, "localised orbitals over the valence edge of InP": [{"eV": 1.01, "spin": "up", "filling": 1.0, "largest_shares": {"In6": 0.3, "P15": 0.15, "H225": 0.11, "P14": 0.07}}]}}, "ends_in_HSE06": {"start": [{"atom": "N222", "bonds_angstrom": {"H225": 1.015, "H224": 1.015, "H223": 1.016, "Hf144": 2.448}, "bond_angles_degrees": [103.9, 104.1, 105.9, 108.1, 116.3, 117.5]}, {"atom": "H223", "bonds_angstrom": {"N222": 1.016}}, {"atom": "H224", "bonds_angstrom": {"N222": 1.015}}, {"atom": "H225", "bonds_angstrom": {"N222": 1.015}}, {"atom": "In6", "bonds_angstrom": {"O103": 2.094, "O171": 2.151, "P14": 2.452, "P15": 2.577}, "bond_angles_degrees": [77.5, 89.9, 104.7, 117.9, 120.7, 142.8]}], "end": [{"atom": "N222", "bonds_angstrom": {"H223": 1.014, "H224": 1.015, "In6": 2.197, "Hf144": 2.296}, "bond_angles_degrees": [102.4, 102.8, 111.4, 112.2, 112.3, 114.7]}, {"atom": "H223", "bonds_angstrom": {"N222": 1.014}}, {"atom": "H224", "bonds_angstrom": {"N222": 1.015}}, {"atom": "H225", "bonds_angstrom": {"P14": 1.427}}, {"atom": "In6", "bonds_angstrom": {"N222": 2.197, "O103": 2.232, "P15": 2.52}, "bond_angles_degrees": [91.1, 111.8, 112.2]}]}, "near_atoms_in_HSE06_angstrom": {"start": {"H225": [-1.62, -0.61, -0.8], "In6": [-0.95, 2.19, 0.19], "H224": [-0.52, -1.41, -1.67], "N222": [-1.5, -1.17, -1.64], "H223": [-1.97, -2.06, -1.5], "O107": [1.64, 0.02, -1.59], "In3": [2.14, -1.52, -0.25], "P15": [-2.48, 0.37, 1.19], "P16": [0.39, -2.77, 1.09], "O171": [0.4, 2.59, -1.44], "P14": [0.55, 3.39, 1.71], "O164": [-0.84, 0.99, -3.31], "In17": [1.9, 1.67, 2.99], "Hf142": [1.05, -0.26, -3.65], "O103": [-2.17, 3.23, -1.16], "O165": [0.96, -2.55, -3.03], "Hf218": [-1.17, 2.87, -2.91], "O157": [-0.74, -1.27, -4.24], "Hf144": [-2.52, -0.28, -3.68], "In7": [-4.36, -0.88, -0.17], "O111": [-4.1, -0.67, -2.27], "O112": [-1.46, -4.23, -2.05], "In1": [2.01, 4.84, 0.26], "Hf189": [-0.76, -3.37, -4.01], "O202": [-2.82, -2.61, -3.65], "O120": [-3.53, 1.64, -3.38], "O141": [2.88, 3.88, -2.65], "In22": [-1.2, 4.87, 2.82], "O190": [-4.66, -3.37, -1.8], "Hf203": [-3.31, -4.52, -2.75], "Hf219": [3.73, 2.79, -4.5], "Hf197": [-4.3, 3.75, -4.04], "O167": [5.14, 4.34, -3.76]}, "top, those over 0.1 Å from the start": {"H225": [0.0, 0.0, 0.0], "In6": [-1.02, 1.59, -0.06], "H224": [-0.52, -0.92, -1.7], "N222": [-1.39, -0.45, -1.5], "H223": [-1.81, -1.06, -0.8], "O107": [1.75, 0.05, -1.66], "P15": [-2.73, 0.22, 1.32], "O171": [0.48, 2.67, -1.5], "P14": [0.35, 3.1, 1.52], "O164": [-0.8, 1.16, -3.51], "In17": [1.83, 1.62, 2.93], "O103": [-2.15, 3.02, -1.18], "Hf218": [-1.04, 2.96, -2.91], "O157": [-0.75, -1.17, -4.18], "Hf144": [-2.53, -0.15, -3.67], "In7": [-4.44, -0.98, -0.22], "In1": [1.92, 4.63, 0.28], "Hf189": [-0.78, -3.26, -3.94], "O141": [2.85, 4.01, -2.54], "In22": [-1.19, 4.64, 2.8]}, "end, those over 0.1 Å from the start": {"H225": [-0.18, 2.5, 0.83], "In6": [-1.32, 1.01, -0.31], "H224": [-0.64, -1.05, -1.76], "N222": [-1.59, -0.7, -1.66], "H223": [-2.06, -1.47, -1.19], "P15": [-2.88, -0.01, 1.38], "O171": [0.65, 2.92, -1.42], "O164": [-0.78, 1.15, -3.34], "Hf142": [1.05, -0.15, -3.68], "O103": [-2.15, 2.89, -1.19], "O165": [0.97, -2.42, -3.03], "Hf218": [-0.88, 3.0, -2.78], "O157": [-0.74, -1.15, -4.22], "Hf144": [-2.55, -0.19, -3.68], "In7": [-4.55, -1.11, -0.3], "O111": [-4.17, -0.64, -2.34], "O112": [-1.52, -4.07, -2.02], "In1": [1.95, 4.66, -0.05], "Hf189": [-0.8, -3.23, -3.94], "O120": [-3.64, 1.63, -3.47], "O141": [2.79, 4.24, -2.18], "In22": [-1.17, 4.72, 2.84], "O190": [-4.67, -3.25, -1.76], "Hf197": [-4.11, 3.78, -3.98], "O167": [4.94, 4.43, -3.74]}}, "other_routes_in_r²SCAN": ["Its top lies 0.09 eV over the given one's."], "run_times": ["r²SCAN relaxation in our DFT code (221 atoms): 172 s on 16 vCPUs (AMD EPYC).", "r²SCAN single point with a search for lower states in our DFT code, 5 runs (220 to 224 atoms): 195 to 358 s each on 32 vCPUs (AMD EPYC, Intel Xeon).", "sketches of the reaction's routes from a model of springs: 4 s on 2 vCPUs (AMD EPYC).", "searches for saddles and their ends with a learned potential, and not DFT (224 atoms): 48 s on one shared H100.", "r²SCAN single point in our DFT code, 3 runs (224 atoms): 137 to 595 s each on 16 vCPUs (AMD EPYC, Intel Xeon).", "r²SCAN relaxation of a reaction's end in our DFT code, 8 runs (220 to 224 atoms): 385 to 1,679 s each on 16 vCPUs (AMD EPYC, Intel Xeon, Intel Xeon 6975P-C).", "r²SCAN elastic band in our DFT code, 2 runs (224 atoms): 2,168 to 2,507 s each on 32 vCPUs (AMD EPYC).", "HSE06 relaxation in our DFT code (221 atoms): 416 s on 32 vCPUs (AMD EPYC).", "HSE06 single point with a search for lower states in our DFT code (221 atoms): 71 s on one H200.", "HSE06 relaxation of a reaction's end in our DFT code, 2 runs (224 atoms): 845 to 1,841 s each on 32 vCPUs (AMD EPYC, Intel Xeon).", "HSE06 elastic band in our DFT code (224 atoms): 545 s on one H100.", "HSE06 single point with a search for lower states in our DFT code, 4 runs (220 to 224 atoms): 65 to 83 s each on one H100.", "HSE06 relaxation of a reaction's end in our DFT code (220 atoms): 42 s on one H200.", "HISS single point with a search for lower states in our DFT code, 4 runs (220 to 224 atoms): 77 to 107 s each on one H100.", "HISS single point with a search for lower states in our DFT code (221 atoms): 102 s on one H200.", "RPBE single point with a search for lower states in our DFT code, 5 runs (220 to 224 atoms): 85 to 240 s each on 32 vCPUs (AMD EPYC, Intel Xeon).", "r²SCAN+rVV10 single point with a search for lower states in our DFT code, 5 runs (220 to 224 atoms): 134 to 318 s each on 32 vCPUs (AMD EPYC, Intel Xeon).", "LC-ωPBE single point with a search for lower states in our DFT code, 5 runs (220 to 224 atoms): 157 to 243 s each on one H100.", "r²SCAN displacements of hydrogen in our DFT code, 3 runs (224 atoms): 467 to 1,274 s each on 16 vCPUs (AMD EPYC, Intel Xeon)."]}